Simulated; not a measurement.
{"series": "Capture at the levels of B_Ga–P_N in wurtzite GaN", "what_changes": "the charge", "about": "These values are gathered from the members' own records, and the series may have further members that aren't given here. A pair of members is compared in the methods that have both. The methods disagree on it if two put it in opposite orders, each by more than any stated margin, and it's otherwise too close to tell if one is within that margin. Signs are counted likewise. A percentage is null where the mean size is within the margin. Agreement between methods doesn't show that they're right.", "quantities": [{"quantity": "the level above the valence band, in eV", "methods_and_checks": ["DFT, in supercells of 120 to 224 sites, with the screened hybrid HSE06, r²SCAN with 1/ε∞ of exact exchange (DD-r²SCAN), the middle-range hybrid HISS and plain r²SCAN. Each has its own band edges and its own curves, along the line between the two charges' minima. A small v is a vacancy. HSE06's levels passed their lab check, missing 55 measured ones, mostly in Si, Ge and GaN, by 0.13 eV on average (10% of the gap), while HISS's and r²SCAN's failed it. HSE06's differences within a host missed by 0.14 eV, nearly their own mean size, its only three in oxides were about 0.4 eV too shallow, and no gate oxide or silicon nitride was checked."], "members": [{"member": "(+2/+1)", "note": "+2 is never the stable charge. +1 is never the stable charge. Its own record has further notes. It's outside the gap in r²SCAN.", "HSE06": 0.62, "DD-r²SCAN": 0.73, "HISS": 1.01, "r²SCAN": -0.16}, {"member": "(+1/0)", "note": "+1 is never the stable charge.", "HSE06": 0.36, "DD-r²SCAN": 0.58, "HISS": 0.61, "r²SCAN": 0.02}], "agreement": {"margin": 0.03, "all methods": {"on_each_member's_sign": {"agree": 0}, "on_each_pair's_order": {"agree": 0}}, "DD-r²SCAN against HSE06": {"on_each_member's_sign": {"disagree": 0}, "on_each_pair's_order": {"disagree": 0}, "mean_difference": 0.165, "mean_absolute_difference_as_percent_of_the_mean_size": 33.7, "mean_absolute_difference_in_changes_between_members_as_percent_of_their_mean_size": 42.3}, "HISS against HSE06": {"on_each_member's_sign": {"disagree": 0}, "on_each_pair's_order": {"disagree": 0}, "mean_difference": 0.32, "mean_absolute_difference_as_percent_of_the_mean_size": 65.3, "mean_absolute_difference_in_changes_between_members_as_percent_of_their_mean_size": 53.8}, "r²SCAN against HSE06": {"on_each_member's_sign": {"agree": 0}, "on_each_pair's_order": {"agree": 0}, "mean_difference": -0.56, "mean_absolute_difference_as_percent_of_the_mean_size": 114.3, "mean_absolute_difference_in_changes_between_members_as_percent_of_their_mean_size": 169.2}}}, {"quantity": "the mean of the two charges' relaxation energies, in eV", "methods_and_checks": ["DFT, in supercells of 120 to 224 sites, with the screened hybrid HSE06, r²SCAN with 1/ε∞ of exact exchange (DD-r²SCAN), the middle-range hybrid HISS and plain r²SCAN. Each has its own band edges and its own curves, along the line between the two charges' minima. A small v is a vacancy. These missed their lab check: 20 in HSE06, mostly in GaN, were too large by 0.17 eV on average (53% of their mean), as an offset and not a factor, though changes within a host were good to 28%."], "members": [{"member": "(+2/+1)", "note": "+2 is never the stable charge. +1 is never the stable charge. Its own record has further notes. r²SCAN's rests on an extended curve.", "HSE06": 1.57, "DD-r²SCAN": 1.61, "HISS": 1.85}, {"member": "(+1/0)", "note": "+1 is never the stable charge. HSE06's, DD-r²SCAN's, HISS's and r²SCAN's rest on an extended curve.", "HSE06": 0.57, "DD-r²SCAN": 0.63, "HISS": 0.81, "r²SCAN": 0.34}]}, {"quantity": "the classical barrier to capturing an electron, in eV, where the level is in the gap and the curves give one under 2.5", "methods_and_checks": ["DFT, in supercells of 120 to 224 sites, with the screened hybrid HSE06, r²SCAN with 1/ε∞ of exact exchange (DD-r²SCAN), the middle-range hybrid HISS and plain r²SCAN. Each has its own band edges and its own curves, along the line between the two charges' minima. A small v is a vacancy. These missed their lab check: half of 16 in HSE06 were 0.12 to 2.3 eV where the measured activation energy is under 0.09, so a high one doesn't show that the real capture is slow."], "members": [{"member": "(+2/+1)", "note": "+2 is never the stable charge. +1 is never the stable charge. Its own record has further notes."}, {"member": "(+1/0)", "note": "+1 is never the stable charge. r²SCAN's rests on an extended curve."}]}, {"quantity": "the classical barrier to capturing a hole, in eV, where the level is in the gap and the curves give one under 2.5", "methods_and_checks": ["DFT, in supercells of 120 to 224 sites, with the screened hybrid HSE06, r²SCAN with 1/ε∞ of exact exchange (DD-r²SCAN), the middle-range hybrid HISS and plain r²SCAN. Each has its own band edges and its own curves, along the line between the two charges' minima. A small v is a vacancy. These missed their lab check: half of 16 in HSE06 were 0.12 to 2.3 eV where the measured activation energy is under 0.09, so a high one doesn't show that the real capture is slow."], "members": [{"member": "(+2/+1)", "note": "+2 is never the stable charge. +1 is never the stable charge. Its own record has further notes."}, {"member": "(+1/0)", "note": "+1 is never the stable charge. HSE06's, DD-r²SCAN's, HISS's and r²SCAN's rest on an extended curve.", "HSE06": 0.01, "DD-r²SCAN": 0.0, "HISS": 0.0, "r²SCAN": 0.07}]}]}